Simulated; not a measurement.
{"material": "Ni₂Si on AlN(000-1)", "family": "contacts to nitride semiconductors", "design": {"semiconductor": "AlN", "face": "(000-1)", "contact": "Ni2Si"}, "name": "Ni₂Si on AlN(000-1)", "semiconductor": "AlN", "semiconductor_face": "(000-1)", "contact": "Ni2Si", "contact_structure": "Co₂Si type", "contact_space_group": "Pnma", "spin": "none, so any magnetic order is left out", "terminating_element": null, "segregated_element": null, "method": "Periodic cells of alternating semiconductor and contact, each with two interfaces and its own orientation of the contact, which takes the strain. The learned potential PET-MAD chose each cell's endings and arrangement. Our DFT code then relaxed all but the semiconductor's middle in r²SCAN (PAW, 480 eV). A barrier joins r²SCAN's Fermi level to the bulk's HSE06 band edges through the electrostatic potential in that middle, with spin–orbit coupling in the valence edge. It is the named face's, and the interface energy is the mean of that face's and the opposite one's. The interface energy is against the bulk semiconductor and the strained contact, whose strain energy is the learned potential's, at the chemical potentials given, which are in the middle of any range that is left free, and against the pure element for any added atoms. That with no reservoir has each cell at the potentials that favour it least, of those that the two crystals allow. A relaxation has settled once its forces are under 0.12 eV/Å and the next step promises under 0.03 eV, or once they are under 0.35 eV/Å and two steps have gained under 0.03 eV.", "check_against_measurements": {"summary": "This method failed its comparison with measurements on such contacts. Against published electron barriers of 13 contacts on GaN and AlN, it was 1.16 eV off (root mean square), though studies of n-type and p-type layers differ by more than that among themselves. Within one study, the difference between two contacts was 1.00 eV off, which is worse than the 0.42 eV of predicting none. AlGaN₂, BN, most compounds and interface energies are unchecked. That comparison came before the search was made to favour stoichiometric faces, and a rerun of most of its cases was still worse than predicting none. The calculated gaps of GaN and AlN are 3.15 and 5.61 eV, against a measured 3.43 (Liu et al., MRS Proceedings) and 6.02 (Physical Review B 82, 075208, 2010). So these values are this method's, and aren't known to be a real contact's.", "properties": {}}, "notes": ["with one cell, the barrier is that of the arrangement found, and another search could give a different one", "on this polar face the barrier is rough, as the potential's slope in the semiconductor's middle is followed in a straight line to the face", "every interface is clean and at 0 K; the search lets the outer 3 to 4 Å of each crystal mix, which for a reactive metal can take up most or all of the contact, as that may be only 11 Å thick", "the search is short and can miss the lowest arrangement, and the barriers have no image lowering or band bending", "the k-mesh is shifted to leave out the zone's centre, so states at a band's very edge aren't sampled; a negative barrier means that the Fermi level lies in the band, and its size is rough", "VASP supplied the band edges' small steps from the k-mesh to the true extrema, and the spin–orbit shift", "in choosing the cells, any more or less N than a stoichiometric face has was priced at whichever end of the semiconductor's range of chemical potentials favours it least", "the search could add or remove outer atoms, so the element that meets the contact needn't be the one that usually ends this face"], "electron_barrier_eV": 2.65, "hole_barrier_eV": 2.96, "hse06_band_gap_eV": 5.61, "interface_energy_J_per_m2": 2.49, "interface_energy_with_no_reservoir_J_per_m2": 2.75, "values_are": "means over the cells", "cells_without_a_result": 0, "barrier_standard_error_eV": 0.27, "barrier_standard_error_is": "from the 0.27 eV by which such a contact's cells usually scatter", "chemical_potentials_against_the_elements_eV": {"Al": -1.63, "N": -1.63, "Ni": -0.4, "Si": -0.79}, "cells": [{"contact_face": "(011)", "contact_strains_percent": [1.9, -5.6], "area_angstrom2": 75.2, "formula": "Al81N81Ni68Si37", "electron_barrier_eV": 2.65, "hole_barrier_eV": 2.96, "interface_energy_J_per_m2": 2.49, "rough_electron_barrier_at_the_opposite_face_eV": 2.68, "k_mesh": [4, 4, 1], "largest_force_eV_per_angstrom": 0.03, "relaxation_settled": true, "thickest_mixed_layer_angstrom": 0.0, "contact_atoms": 105, "contact_atoms_over_3.6_angstrom_from_the_semiconductors": 77, "structure_from_the_learned_potential": {"lattice_angstrom": [[9.318, 0.0, 0.0], [4.659, 8.069, 0.0], [4.243, 1.172, 38.151]], "species": ["Ni", "Ni", "Ni", "Ni", "Ni", "Ni", "Ni", "Ni", "Ni", "Ni", "Si", "Si", "Si", "Si", "Ni", "Si", "Si", "Ni", "Si", "Ni", "Si", "Ni", "Ni", "Ni", "Ni", "Al", "Al", "Al", "Al", "Al", "Al", "Al", "Al", "Al", "N", "N", "N", "N", "N", "N", "N", "N", "N", "Al", "Al", "Al", "Al", "Al", "Al", "Al", "Al", "Al", "N", "N", "N", "N", "N", "N", "N", "N", "N", "Al", "Al", "Al", "Al", "Al", "Al", "Al", "Al", "Al", "N", "N", "N", "N", "N", "N", "N", "N", "N", "Al", "Al", "Al", "Al", "Al", "Al", "Al", "Al", "Al", "N", "N", "N", "N", "N", "N", "N", "N", "N", "Al", "Al", "Al", "Al", "Al", "Al", "Al", "Al", "Al", "N", "N", "N", "N", "N", "N", "N", "N", "N", "Al", "Al", "Al", "Al", "Al", "Al", "Al", "Al", "Al", "N", "N", "N", "N", "N", "N", "N", "N", "N", "Al", "Al", "Al", "Al", "Al", "Al", "Al", "Al", "Al", "N", "N", "N", "N", "N", "N", "N", "N", "N", "Al", "Al", "Al", "Al", "Al", "Al", "Al", "Al", "Al", "N", "N", "N", "N", "N", "N", "N", "N", "N", "Al", "Al", "Al", "Al", "Al", "Al", "Al", "Al", "Al", "N", "N", "N", "N", "N", "N", "N", "N", "N", "Si", "Si", "Ni", "Si", "Si", "Ni", "Ni", "Si", "Ni", "Ni", "Ni", "Ni", "Ni", "Ni", "Ni", "Ni", "Ni", "Ni", "Ni", "Ni", "Si", "Si", "Si", "Si", "Si", "Si", "Si", "Si", "Ni", "Ni", "Ni", "Ni", "Ni", "Ni", "Ni", "Ni", "Ni", "Ni", "Ni", "Ni", "Ni", "Ni", "Ni", "Ni", "Si", "Si", "Si", "Si", "Si", "Si", "Si", "Si", "Ni", "Ni", "Ni", "Ni", "Ni", "Ni", "Ni", "Ni", "Ni", "Ni", "Ni", "Ni", "Ni", "Ni", "Ni", "Ni", "Si", "Si", "Si", "Si", "Si", "Si", "Si", "Si", "Ni", "Ni", "Ni", "Ni"], "cartesian_positions_angstrom": [[5.871, 5.435, -14.958], [11.02, 5.026, -14.927], [8.15, 1.37, -14.902], [4.131, 1.056, -14.808], [9.228, 6.707, -14.842], [2.258, 2.633, -14.755], [4.283, 7.183, -14.677], [6.535, 3.139, -14.582], [9.334, 3.401, -13.959], [6.948, 7.517, -13.911], [7.804, 5.053, -13.644], [11.285, 7.215, -13.63], [4.307, 3.17, -13.535], [0.789, 1.158, -13.525], [3.354, 5.46, -12.92], [8.967, 7.76, -12.786], [7.722, 2.468, -12.728], [9.889, 5.546, -12.734], [11.243, 3.684, -12.703], [5.704, 1.444, -12.672], [5.293, 6.617, -12.607], [2.925, 1.554, -12.534], [8.275, 0.188, -12.492], [5.868, 4.399, -12.495], [7.533, 6.316, -11.822], [4.675, 2.654, -10.346], [3.115, 5.381, -10.344], [6.231, 0.051, -10.319], [9.353, 5.368, -10.306], [1.621, 2.671, -10.276], [13.941, 8.06, -10.215], [3.1, 0.072, -10.217], [7.766, 2.671, -10.192], [6.131, 5.339, -10.149], [10.888, 6.308, -9.74], [7.751, 6.277, -9.72], [9.347, 3.573, -9.714], [3.157, 3.598, -9.688], [1.521, 0.895, -9.66], [4.676, 0.896, -9.643], [6.201, 3.549, -9.639], [4.618, 6.274, -9.611], [7.754, 0.895, -9.604], [10.878, 6.288, -7.788], [3.124, 3.592, -7.764], [9.33, 3.585, -7.768], [7.763, 6.278, -7.755], [1.543, 0.901, -7.733], [4.669, 0.9, -7.731], [6.204, 3.57, -7.718], [4.637, 6.276, -7.714], [7.76, 0.892, -7.704], [9.321, 5.384, -7.218], [7.761, 8.066, -7.193], [1.563, 2.696, -7.19], [6.213, 5.378, -7.19], [7.776, 2.696, -7.176], [12.406, 5.376, -7.172], [10.868, 8.061, -7.162], [0.002, 0.0, -7.156], [4.655, 2.686, -7.156], [0.002, 0.001, -5.252], [10.875, 2.694, -5.271], [12.416, 5.377, -5.264], [7.765, 8.068, -5.269], [4.655, 2.689, -5.253], [6.214, 5.379, -5.266], [10.868, 8.063, -5.257], [7.771, 2.694, -5.261], [9.321, 5.381, -5.282], [7.763, 0.898, -4.687], [9.322, 3.591, -4.693], [10.866, 6.272, -4.685], [1.556, 0.898, -4.69], [3.104, 3.586, -4.683], [4.658, 6.272, -4.69], [4.656, 0.893, -4.686], [6.213, 3.586, -4.69], [7.766, 6.275, -4.696], [7.765, 0.897, -2.781], [9.318, 3.586, -2.781], [10.871, 6.276, -2.781], [1.553, 0.897, -2.781], [3.106, 3.586, -2.781], [4.659, 6.276, -2.781], [4.659, 0.897, -2.781], [6.212, 3.586, -2.781], [7.765, 6.276, -2.781], [0.0, 0.0, -2.193], [10.871, 2.69, -2.193], [12.424, 5.38, -2.193], [7.765, 8.069, -2.193], [4.659, 2.69, -2.193], [6.212, 5.38, -2.193], [10.871, 8.069, -2.193], [7.765, 2.69, -2.193], [9.318, 5.38, -2.193], [0.0, 0.0, -0.294], [10.871, 2.69, -0.294], [12.424, 5.38, -0.294], [7.765, 8.069, -0.294], [4.659, 2.69, -0.294], [6.212, 5.38, -0.294], [10.871, 8.069, -0.294], [7.765, 2.69, -0.294], [9.318, 5.38, -0.294], [7.765, 0.897, 0.294], [9.318, 3.586, 0.294], [10.871, 6.276, 0.294], [1.553, 0.897, 0.294], [3.106, 3.586, 0.294], [4.659, 6.276, 0.294], [4.659, 0.897, 0.294], [6.212, 3.586, 0.294], [7.765, 6.276, 0.294], [7.765, 0.897, 2.193], [9.318, 3.586, 2.193], [10.871, 6.276, 2.193], [1.553, 0.897, 2.193], [3.106, 3.586, 2.193], [4.659, 6.276, 2.193], [4.659, 0.897, 2.193], [6.212, 3.586, 2.193], [7.765, 6.276, 2.193], [0.0, 0.0, 2.781], [10.871, 2.69, 2.781], [12.424, 5.38, 2.781], [7.765, 8.069, 2.781], [4.659, 2.69, 2.781], [6.212, 5.38, 2.781], [10.871, 8.069, 2.781], [7.765, 2.69, 2.781], [9.318, 5.38, 2.781], [0.0, 0.001, 4.673], [10.875, 2.688, 4.677], [12.422, 5.378, 4.673], [7.768, 8.07, 4.674], [4.658, 2.688, 4.672], [6.213, 5.381, 4.673], [10.87, 8.07, 4.673], [7.767, 2.69, 4.681], [9.321, 5.381, 4.679], [7.76, 0.89, 5.274], [9.325, 3.586, 5.274], [10.874, 6.281, 5.285], [1.557, 0.892, 5.283], [3.111, 3.585, 5.285], [4.655, 6.275, 5.266], [4.659, 0.897, 5.294], [6.204, 3.587, 5.271], [7.766, 6.281, 5.28], [4.65, 6.276, 7.143], [6.202, 3.584, 7.156], [7.751, 0.894, 7.162], [9.333, 3.584, 7.168], [7.772, 6.286, 7.169], [1.56, 0.892, 7.174], [10.869, 6.285, 7.177], [3.11, 3.577, 7.177], [4.66, 0.898, 7.187], [7.76, 2.691, 7.71], [6.203, 5.391, 7.745], [13.968, 8.06, 7.757], [9.32, 5.386, 7.762], [3.11, 5.376, 7.782], [1.573, 2.676, 7.781], [6.203, 0.006, 7.824], [3.116, 0.004, 7.823], [4.658, 2.684, 7.823], [7.761, 2.748, 9.579], [6.194, 5.338, 9.606], [0.012, 0.019, 9.628], [9.376, 5.361, 9.651], [12.377, 5.393, 9.662], [1.539, 2.632, 9.686], [4.71, 2.712, 9.723], [3.081, 0.027, 9.721], [10.865, 8.044, 9.733], [9.329, 3.573, 10.125], [7.758, 0.94, 10.199], [7.765, 6.261, 10.206], [6.246, 3.606, 10.217], [4.65, 6.263, 10.255], [3.107, 3.584, 10.289], [10.867, 6.275, 10.28], [1.528, 0.856, 10.285], [4.656, 0.906, 10.416], [8.068, 1.329, 11.901], [7.653, 5.979, 11.91], [9.292, 3.244, 12.001], [4.662, 6.493, 12.011], [2.986, 3.739, 12.046], [6.912, 3.772, 12.097], [11.062, 5.848, 12.195], [4.603, 1.001, 12.214], [0.892, 0.542, 12.199], [2.65, 1.801, 13.239], [4.784, 3.225, 13.334], [12.661, 7.748, 13.406], [7.769, 7.572, 13.426], [6.526, 1.679, 13.446], [8.889, 5.269, 13.532], [3.677, 5.3, 13.592], [10.833, 3.77, 13.688], [6.142, 5.649, 13.583], [10.164, 7.653, 13.919], [9.124, 1.95, 14.128], [7.48, 3.608, 14.348], [5.488, 7.773, 14.4], [11.022, 5.744, 14.621], [4.268, 1.424, 14.712], [7.306, 0.803, 15.407], [4.943, 4.794, 15.397], [1.711, 2.369, 15.449], [8.639, 6.5, 15.414], [2.595, 0.234, 15.752], [9.47, 4.125, 15.658], [12.799, 6.758, 15.695], [5.812, 2.699, 15.711], [9.536, 0.793, 16.396], [7.182, 4.846, 16.265], [2.795, 4.384, 16.213], [5.184, 0.333, 16.488], [3.58, 2.175, 16.898], [10.507, 6.116, 16.862], [5.668, 6.606, 16.808], [7.959, 2.56, 16.874], [5.046, 4.22, 17.629], [7.399, 0.16, 17.665], [10.51, 2.861, 17.656], [8.162, 6.838, 17.645], [1.997, 0.528, 17.922], [8.95, 4.551, 17.868], [5.811, 2.048, 17.926], [12.761, 6.025, 17.862], [8.783, 1.686, 18.777], [6.436, 5.717, 18.746], [3.182, 3.33, 18.771], [10.177, 7.327, 18.759], [4.033, 0.949, 19.005], [10.992, 4.995, 19.016], [4.833, 7.608, 18.989], [7.175, 3.585, 19.045], [1.709, 1.695, 19.846], [8.686, 5.708, 19.834], [4.319, 5.244, 19.827], [6.655, 1.213, 19.872], [5.004, 2.952, 20.124], [11.997, 6.996, 20.117], [7.076, 7.462, 20.11], [9.408, 3.428, 20.139], [6.552, 5.095, 21.018], [8.864, 1.074, 21.046], [2.665, 3.708, 21.019], [9.628, 7.739, 20.995], [3.504, 1.42, 21.242], [10.478, 5.436, 21.25], [7.306, 2.897, 21.309], [4.98, 6.947, 21.234], [10.274, 2.612, 22.128], [7.924, 6.639, 22.136], [4.71, 4.156, 22.022], [6.98, 0.112, 22.046], [5.481, 1.822, 22.32], [12.489, 5.84, 22.274], [1.684, 0.466, 22.26], [8.653, 4.507, 22.296]]}, "structure_relaxed_in_r2scan": {"lattice_angstrom": [[9.318, 0.0, 0.0], [4.659, 8.069, 0.0], [4.209, 1.163, 38.17]], "species": ["Ni", "Ni", "Ni", "Ni", "Ni", "Ni", "Ni", "Ni", "Ni", "Ni", "Si", "Si", "Si", "Si", "Ni", "Si", "Si", "Ni", "Si", "Ni", "Si", "Ni", "Ni", "Ni", "Ni", "Al", "Al", "Al", "Al", "Al", "Al", "Al", "Al", "Al", "N", "N", "N", "N", "N", "N", "N", "N", "N", "Al", "Al", "Al", "Al", "Al", "Al", "Al", "Al", "Al", "N", "N", "N", "N", "N", "N", "N", "N", "N", "Al", "Al", "Al", "Al", "Al", "Al", "Al", "Al", "Al", "N", "N", "N", "N", "N", "N", "N", "N", "N", "Al", "Al", "Al", "Al", "Al", "Al", "Al", "Al", "Al", "N", "N", "N", "N", "N", "N", "N", "N", "N", "Al", "Al", "Al", "Al", "Al", "Al", "Al", "Al", "Al", "N", "N", "N", "N", "N", "N", "N", "N", "N", "Al", "Al", "Al", "Al", "Al", "Al", "Al", "Al", "Al", "N", "N", "N", "N", "N", "N", "N", "N", "N", "Al", "Al", "Al", "Al", "Al", "Al", "Al", "Al", "Al", "N", "N", "N", "N", "N", "N", "N", "N", "N", "Al", "Al", "Al", "Al", "Al", "Al", "Al", "Al", "Al", "N", "N", "N", "N", "N", "N", "N", "N", "N", "Al", "Al", "Al", "Al", "Al", "Al", "Al", "Al", "Al", "N", "N", "N", "N", "N", "N", "N", "N", "N", "Si", "Si", "Ni", "Si", "Si", "Ni", "Ni", "Si", "Ni", "Ni", "Ni", "Ni", "Ni", "Ni", "Ni", "Ni", "Ni", "Ni", "Ni", "Ni", "Si", "Si", "Si", "Si", "Si", "Si", "Si", "Si", "Ni", "Ni", "Ni", "Ni", "Ni", "Ni", "Ni", "Ni", "Ni", "Ni", "Ni", "Ni", "Ni", "Ni", "Ni", "Ni", "Si", "Si", "Si", "Si", "Si", "Si", "Si", "Si", "Ni", "Ni", "Ni", "Ni", "Ni", "Ni", "Ni", "Ni", "Ni", "Ni", "Ni", "Ni", "Ni", "Ni", "Ni", "Ni", "Si", "Si", "Si", "Si", "Si", "Si", "Si", "Si", "Ni", "Ni", "Ni", "Ni"], "cartesian_positions_angstrom": [[5.931, 5.446, -15.0], [11.016, 5.003, -14.963], [8.157, 1.354, -14.921], [4.178, 1.051, -14.826], [9.21, 6.679, -14.841], [2.271, 2.613, -14.744], [4.248, 7.127, -14.698], [6.509, 3.098, -14.524], [9.339, 3.352, -13.986], [6.948, 7.528, -13.944], [7.793, 4.98, -13.628], [11.299, 7.137, -13.676], [4.312, 3.131, -13.526], [0.781, 1.135, -13.535], [3.334, 5.426, -12.87], [8.988, 7.736, -12.806], [7.767, 2.39, -12.711], [9.882, 5.492, -12.762], [11.235, 3.635, -12.688], [5.724, 1.394, -12.647], [5.293, 6.627, -12.654], [2.942, 1.499, -12.539], [8.254, 0.12, -12.523], [5.806, 4.462, -12.534], [7.524, 6.316, -11.86], [4.67, 2.653, -10.355], [3.121, 5.377, -10.361], [6.23, 0.059, -10.317], [9.361, 5.374, -10.342], [1.621, 2.682, -10.294], [13.938, 8.055, -10.25], [3.1, 0.075, -10.242], [7.774, 2.676, -10.228], [6.126, 5.327, -10.188], [10.892, 6.313, -9.729], [7.749, 6.278, -9.72], [9.349, 3.584, -9.706], [3.155, 3.596, -9.675], [1.518, 0.898, -9.666], [4.667, 0.894, -9.63], [6.205, 3.541, -9.637], [4.626, 6.274, -9.611], [7.759, 0.902, -9.603], [10.879, 6.289, -7.804], [3.124, 3.594, -7.776], [9.33, 3.591, -7.788], [7.761, 6.279, -7.786], [1.541, 0.901, -7.756], [4.666, 0.901, -7.741], [6.205, 3.57, -7.74], [4.641, 6.278, -7.734], [7.762, 0.894, -7.724], [9.319, 5.389, -7.208], [7.758, 8.067, -7.185], [1.561, 2.697, -7.184], [6.214, 5.378, -7.182], [7.777, 2.698, -7.168], [12.408, 5.379, -7.165], [10.868, 8.064, -7.156], [0.001, 0.001, -7.15], [4.656, 2.689, -7.148], [0.002, 0.001, -5.259], [10.873, 2.695, -5.279], [12.415, 5.379, -5.269], [7.762, 8.068, -5.276], [4.656, 2.691, -5.258], [6.214, 5.381, -5.274], [10.868, 8.065, -5.263], [7.771, 2.695, -5.268], [9.32, 5.383, -5.29], [7.764, 0.899, -4.679], [9.322, 3.593, -4.686], [10.866, 6.275, -4.678], [1.556, 0.901, -4.682], [3.104, 3.588, -4.677], [4.658, 6.273, -4.682], [4.655, 0.894, -4.68], [6.214, 3.589, -4.681], [7.767, 6.276, -4.687], [7.765, 0.897, -2.781], [9.318, 3.586, -2.781], [10.871, 6.276, -2.781], [1.553, 0.897, -2.781], [3.106, 3.586, -2.781], [4.659, 6.276, -2.781], [4.659, 0.897, -2.781], [6.212, 3.586, -2.781], [7.765, 6.276, -2.781], [0.0, 0.0, -2.193], [10.871, 2.69, -2.193], [12.424, 5.38, -2.193], [7.765, 8.069, -2.193], [4.659, 2.69, -2.193], [6.212, 5.38, -2.193], [10.871, 8.069, -2.193], [7.765, 2.69, -2.193], [9.318, 5.38, -2.193], [0.0, 0.0, -0.294], [10.871, 2.69, -0.294], [12.424, 5.38, -0.294], [7.765, 8.069, -0.294], [4.659, 2.69, -0.294], [6.212, 5.38, -0.294], [10.871, 8.069, -0.294], [7.765, 2.69, -0.294], [9.318, 5.38, -0.294], [7.765, 0.897, 0.294], [9.318, 3.586, 0.294], [10.871, 6.276, 0.294], [1.553, 0.897, 0.294], [3.106, 3.586, 0.294], [4.659, 6.276, 0.294], [4.659, 0.897, 0.294], [6.212, 3.586, 0.294], [7.765, 6.276, 0.294], [7.765, 0.897, 2.193], [9.318, 3.586, 2.193], [10.871, 6.276, 2.193], [1.553, 0.897, 2.193], [3.106, 3.586, 2.193], [4.659, 6.276, 2.193], [4.659, 0.897, 2.193], [6.212, 3.586, 2.193], [7.765, 6.276, 2.193], [0.0, 0.0, 2.781], [10.871, 2.69, 2.781], [12.424, 5.38, 2.781], [7.765, 8.069, 2.781], [4.659, 2.69, 2.781], [6.212, 5.38, 2.781], [10.871, 8.069, 2.781], [7.765, 2.69, 2.781], [9.318, 5.38, 2.781], [-0.001, 0.002, 4.68], [10.873, 2.688, 4.683], [12.42, 5.379, 4.679], [7.766, 8.072, 4.68], [4.659, 2.691, 4.678], [6.212, 5.382, 4.68], [10.868, 8.071, 4.678], [7.765, 2.693, 4.688], [9.321, 5.382, 4.685], [7.759, 0.893, 5.263], [9.325, 3.589, 5.265], [10.874, 6.284, 5.279], [1.556, 0.893, 5.277], [3.11, 3.585, 5.273], [4.654, 6.276, 5.254], [4.659, 0.9, 5.282], [6.204, 3.59, 5.268], [7.766, 6.282, 5.27], [4.648, 6.277, 7.141], [6.203, 3.59, 7.168], [7.749, 0.898, 7.16], [9.334, 3.588, 7.17], [7.774, 6.288, 7.17], [1.56, 0.892, 7.183], [10.867, 6.289, 7.185], [3.11, 3.576, 7.174], [4.659, 0.902, 7.186], [7.764, 2.693, 7.694], [6.204, 5.401, 7.728], [13.96, 8.061, 7.733], [9.319, 5.386, 7.748], [3.109, 5.373, 7.759], [1.571, 2.68, 7.763], [6.201, 0.014, 7.807], [3.121, 0.006, 7.804], [4.655, 2.687, 7.806], [7.764, 2.756, 9.577], [6.197, 5.35, 9.606], [0.004, 0.017, 9.616], [9.377, 5.361, 9.655], [12.372, 5.392, 9.65], [1.534, 2.633, 9.682], [4.709, 2.717, 9.725], [3.081, 0.031, 9.722], [10.865, 8.054, 9.734], [9.331, 3.576, 10.111], [7.761, 0.95, 10.181], [7.771, 6.269, 10.193], [6.247, 3.616, 10.167], [4.642, 6.261, 10.222], [3.104, 3.589, 10.276], [10.871, 6.281, 10.242], [1.517, 0.853, 10.225], [4.655, 0.915, 10.4], [8.103, 1.334, 11.888], [7.685, 5.975, 11.905], [9.302, 3.229, 12.014], [4.628, 6.491, 11.983], [2.981, 3.755, 12.039], [6.894, 3.794, 12.09], [11.07, 5.879, 12.206], [4.604, 1.012, 12.21], [0.906, 0.501, 12.182], [2.639, 1.797, 13.212], [4.772, 3.214, 13.342], [12.692, 7.769, 13.402], [7.835, 7.573, 13.422], [6.526, 1.671, 13.403], [8.892, 5.275, 13.548], [3.695, 5.301, 13.575], [10.857, 3.781, 13.686], [6.142, 5.719, 13.531], [10.197, 7.672, 13.945], [9.135, 1.954, 14.134], [7.471, 3.597, 14.295], [5.529, 7.802, 14.384], [11.038, 5.754, 14.595], [4.255, 1.424, 14.7], [7.321, 0.791, 15.378], [4.985, 4.777, 15.341], [1.706, 2.369, 15.429], [8.65, 6.512, 15.408], [2.607, 0.234, 15.764], [9.486, 4.126, 15.652], [12.848, 6.748, 15.683], [5.822, 2.682, 15.695], [9.555, 0.783, 16.392], [7.201, 4.84, 16.227], [2.813, 4.386, 16.183], [5.195, 0.34, 16.478], [3.578, 2.169, 16.902], [10.508, 6.1, 16.858], [5.681, 6.588, 16.829], [7.956, 2.543, 16.877], [5.037, 4.23, 17.588], [7.399, 0.15, 17.638], [10.522, 2.845, 17.633], [8.175, 6.816, 17.644], [2.006, 0.475, 17.923], [8.958, 4.512, 17.856], [5.8, 2.07, 17.913], [12.749, 6.038, 17.853], [8.8, 1.661, 18.763], [6.456, 5.68, 18.742], [3.177, 3.36, 18.748], [10.188, 7.328, 18.748], [4.035, 0.927, 18.995], [10.979, 4.99, 19.02], [4.82, 7.598, 18.997], [7.178, 3.564, 19.059], [1.726, 1.692, 19.805], [8.697, 5.696, 19.816], [4.341, 5.244, 19.801], [6.666, 1.206, 19.84], [4.972, 2.923, 20.12], [11.968, 6.966, 20.157], [7.046, 7.435, 20.119], [9.396, 3.404, 20.152], [6.551, 5.076, 21.018], [8.851, 1.071, 21.033], [2.684, 3.674, 21.008], [9.625, 7.714, 20.976], [3.481, 1.358, 21.247], [10.481, 5.369, 21.269], [7.266, 2.886, 21.323], [4.925, 6.945, 21.236], [10.275, 2.594, 22.12], [7.922, 6.594, 22.117], [4.705, 4.152, 22.009], [6.956, 0.147, 22.038], [5.42, 1.815, 22.328], [12.471, 5.803, 22.304], [1.644, 0.438, 22.252], [8.644, 4.478, 22.304]]}}], "notes_on_the_results": {"notes": ["the search could add or remove atoms at the chemical potentials given, as if from a reservoir, and the interface energy includes what that gained; had the two crystals been their only source, with pure elements left over, the same cells would give 2.75 J/m², or less if those elements reacted in turn"]}, "run_times": ["structure search with the learned potential PET-MAD (267 atoms): 1,443 s on 16 vCPUs (AMD EPYC).", "r²SCAN relaxation in our DFT code (267 atoms): 485 s on 16 vCPUs (AMD EPYC).", "r²SCAN single point in our DFT code (267 atoms): 9,783 s on 16 vCPUs (AMD EPYC)."]}